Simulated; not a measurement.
{"formula": "HfTi4Ir", "space_group": "C2/m", "property": "electric field gradients and quadrupole couplings", "method": {"name": "r²SCAN", "program": "dft", "known_error": "These runs use the DFT code's usual PAW data, as the ground state did."}, "notes": ["The gradients are for atoms at rest. Vzz is the tensor's principal value of largest size. A coupling is the size of eQVzz/h, for the isotope's tabulated quadrupole moment Q (Stone, IAEA, INDC(NDS)-0833, 2021). A site's number counts its element's sites in the structure's order.", "Spin–orbit coupling is left out, which can move the gradients at and beside Hf and Ir. In our tests it moved some heavy elements' by next to nothing, and Bi's in Bi₂Se₃ by over half.", "The gradients are those of the magnetic state, whose order, uneven filling of the orbitals or slight distortion can give a site a gradient or an asymmetry that the structure's symmetry forbids. Where it makes a site's atoms differ, the largest is given. An NQR line leaves out the hyperfine field of that order, which would split it."], "caution": "Some of these results are doubtful; see the notes after them.", "values": {"sites": {"Hf": {"Vzz_1e21_V_per_m2": 13.1, "asymmetry": 0.53, "isotope": "177Hf", "quadrupole_coupling_size_MHz": 1064, "highest_NQR_line_MHz": 221}, "Ti1": {"Vzz_1e21_V_per_m2": -1.57, "asymmetry": 0.27, "isotope": "49Ti", "quadrupole_coupling_size_MHz": 9.4, "highest_NQR_line_MHz": 2.0}, "Ti2": {"Vzz_1e21_V_per_m2": -3.11, "asymmetry": 0.83, "isotope": "49Ti", "quadrupole_coupling_size_MHz": 18.6, "highest_NQR_line_MHz": 3.68}, "Ir": {"Vzz_1e21_V_per_m2": -7.09, "asymmetry": 0.63, "Vzz_axis": "along b", "isotope": "191Ir", "quadrupole_coupling_size_MHz": 140, "highest_NQR_line_MHz": 74.4}}}, "structure": {"cell": {"a": 9.764, "b": 4.545, "c": 5.52, "beta": 123.05}, "sites": [["Hf", "2a", 0, 0, 0], ["Ti", "4i", 0.3008, 0, 0.6547], ["Ti", "4i", 0.3437, 0, 0.1826], ["Ir", "2c", 0, 0, 0.5]], "relaxed_in": "r²SCAN", "starting_structure": "a calculated one from the Alexandria database"}, "ground_state": {"method": "r²SCAN", "program": "dft", "energy_above_hull_meV_per_atom": 19, "magnetic_order": "antiferromagnetic", "kind_of_order_is_decided_in_this_method": false}, "notes_on_the_results": {"notes": ["By Löwdin's projections in the DFT code, Ir's d orbitals hold 7.96 electrons, and dxy + dx²−y² − (dxz + dyz)/2 − dz² is −0.03, with z along the axis of Vzz. These counts move charge from anions to cations, so they compare only between sites with like neighbours, and to about 0.03 electron. A positive imbalance makes Vzz more positive, but uneven p orbitals, which aren't counted, often outweigh it.", "The gradient at Ir is less sure than the known error says.", "At Hf, Ti1 and Ti2, a coarser mesh of k-points may change the gradient by up to a quarter, or by 0.04 × 10²¹ V/m² where it is small.", "Where the asymmetry is near 1, Vzz's sign and axis say little.", "The remaining notes are on the crystal's structure and ground state.", "The magnetic order is undecided, since the lowest states are too close to rank with confidence. DFT often gives a metal weak moments that the real one lacks, so this one's may not be real."]}, "run_times": {"this_property": ["r²SCAN single point with electric field gradients (6 atoms, 3,888 k-points, spin-polarised): 3.6 min on 16 vCPUs (Intel Xeon).", "r²SCAN single point with electric field gradients on a coarser k-mesh as a check (6 atoms, 1,944 k-points, spin-polarised): 2.7 min on 16 vCPUs (Intel Xeon).", "r²SCAN single point (6 atoms, 864 k-points, spin-polarised): 92 s on 16 vCPUs (AMD EPYC).", "Together these used 2.1 vCPU-hours."]}}